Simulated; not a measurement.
{"formula": "BiGa2Te4", "space_group": "I4/m", "property": "band gap", "method": {"name": "HSE06, without phonons or spin–orbit coupling", "program": "dft", "known_error": "We have no test on such magnets, and in our tests on 44 magnetic insulators of 3d metals HSE06 missed the measured gap by 0.7 eV on average."}, "notes": ["Whether the gap is direct is judged in the zone of the magnetic cell, which is twice as large as the crystal's primitive cell and folds its bands.", "Spin–orbit coupling, which is left out, may narrow or close this gap.", "In our tests on 266 insulators with bismuth, it took 0.45 eV off the gap in the median, and up to 1.7.", "HSE06 with spin–orbit coupling isn't set up here for magnets.", "The remaining notes are on the crystal's structure and ground state.", "The ground state's two gaps alone don't show whether spin–orbit coupling has inverted the bands.", "r²SCAN+rVV10 can choose the wrong magnetic order, or give one to a crystal that really has none."], "caution": "The crystal's structure or ground state is in some doubt; see the notes after the results.", "values": {"band_gap_eV": 0.73, "gap_type": "indirect", "least_direct_gap_eV": 1.04, "band_gap_with_spin_orbit_eV": null, "sizes_of_the_largest_moments_within_atomic_spheres_μB": {"Bi": 0.43}}, "structure": {"cell": {"a": 8.193, "c": 6.784}, "sites": [["Bi", "2a", 0, 0, 0], ["Ga", "4d", 0, 0.5, 0.25], ["Te", "8h", 0.1868, 0.3377, 0]], "relaxed_in": "r²SCAN+rVV10", "starting_structure": "a calculated one from the Alexandria database"}, "ground_state": {"method": "r²SCAN+rVV10", "program": "dft", "energy_above_hull_meV_per_atom": 82, "band_gap_eV": 0.42, "band_gap_with_spin_orbit_eV": 0.19, "magnetic_order": "antiferromagnetic"}, "notes_on_the_results": {"notes": ["The remaining notes are on the crystal's structure and ground state.", "The crystal lies 82 meV per atom above another structure of this formula, one built by analogy with a form of BiGa₂Se₄, in space group P4/nnc.", "A non-collinear magnetic order, of which none was calculated, is likely to be lower."]}, "run_times": {"this_property": ["HSE06 single point with band energies (14 atoms, 18 k-points, bands at 11 k-points, spin-polarised): 43 s on 16 vCPUs (AMD EPYC)."]}}